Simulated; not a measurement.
{"formula": "Ta4Mn3Fe", "space_group": "Pmmm", "property": "surface energy and work function", "of": {"face": "(0 1 1)", "terminations": ["TaMn, with TaMn at 0.96 Å and TaFe at 1.93 Å beneath it as cut", "TaMn, with TaFe at 0.97 Å beneath it as cut"]}, "method": {"name": "r²SCAN on a slab", "program": "dft", "known_error": "In our r²SCAN tests on four faces of Fe and Ni, work functions were 0.25 to 1.0 eV too low, and Fe's mean surface energy matched measurement; other magnets' are untested."}, "notes": ["The slab was started in the crystal's magnetic order, and no other was tried at the face.", "The surface stress is rough: in our test on one face of a metal, it went from 0.8 to 1.9 N/m with the mesh and the thickness.", "The moments are sizes, for each element's outermost atoms, however deep those lie. Each is within a sphere whose radius is about 0.4 of its atom's shortest bond, so a change in that bond at the face changes the value by that alone.", "The cut breaks 34.0 Ta–Mn (2.63 to 2.64 Å), 13.6 Ta–Ta (3.04 to 3.05 Å), 6.8 Mn–Fe (3.04 Å), 6.8 Mn–Mn (3.05 Å) and 6.8 Ta–Fe (2.64 Å) bonds per nm², for the two new faces together.", "The slab's two sides differ, so its energy and stress are their means, and any pair of numbers is in the order of the terminations.", "The slab is bare and stoichiometric. A learned potential (PET-OMat) chose its cut and starting positions, from which r²SCAN relaxed it, with its middle held. A reconstruction may have been missed, and no other thickness was tried.", "The values leave out spin–orbit coupling.", "The remaining notes are on the crystal's structure and ground state.", "r²SCAN puts the magnetic metals Cr, Fe and Co too low in energy beside many of their compounds, so one that has been made can seem unstable, most of all where that element is among its competing phases.", "r²SCAN can give a metal moments that are too large, or that the real one lacks, and can choose the wrong order."], "caution": "The crystal's structure or ground state is in some doubt; see the notes after the results.", "structure": {"cell": {"a": 3.052, "b": 4.309, "c": 8.606}, "sites": [["Ta", "1a", 0, 0, 0], ["Ta", "1c", 0, 0, 0.5], ["Ta", "2r", 0, 0.5, 0.2488], ["Mn", "1f", 0.5, 0.5, 0], ["Mn", "2s", 0.5, 0, 0.2506], ["Fe", "1h", 0.5, 0.5, 0.5]], "relaxed_in": "r²SCAN", "starting_structure": "a calculated one from the Alexandria database", "slab": {"atoms": 24, "thickness_A": 11.6, "surface_cell": {"a": 3.05, "b": 9.62, "gamma": 90.0}}}, "values": {"mean_surface_energy_J_per_m2": 2.87, "work_function_eV": [3.87, 3.86], "mean_tensile_surface_stress_averaged_over_directions_N_per_m": 2.8, "outer_atoms_move_out_from_slab_middle_A": [{"Mn": 0.29, "Ta": -0.11}, {"Ta": -0.17, "Mn": 0.26}], "moment_within_spheres_of_topmost_atoms_μB": [{"Fe": 1.55}, {"Fe": 1.82}], "their_moment_within_spheres_in_the_crystal_μB": [{"Fe": 1.37}, {"Fe": 1.37}]}, "ground_state": {"method": "r²SCAN", "program": "dft", "energy_above_hull_meV_per_atom": 27, "magnetic_order": "ferromagnetic", "kind_of_order_is_decided_in_this_method": false}, "notes_on_the_results": {"notes": ["Another cut of this face gives 2.93 J/m², as the mean of its two sides.", "The remaining notes are on the crystal's structure and ground state.", "The magnetic order is undecided, since the lowest states are too close to rank with confidence."]}, "run_times": {"this_property": ["The learned potential PET-OMat, first guess at the structure, which DFT may not use (8 atoms): 11 s on 4 vCPUs (AMD EPYC).", "The learned potential PET-OMat, screening and relaxations of candidate slabs, 3 runs (at most 96 atoms): from 20 s (1 face) to 1.7 min (12 faces) on 16 vCPUs (AMD EPYC), summing to 2.8 min.", "r²SCAN relaxation in a fixed cell, 4 runs (spin-polarised, cell with vacuum): from 1.7 min (16 atoms, 108 k-points, 5 steps) to 9.6 min (24 atoms, 48 k-points, 9 steps) on 16 vCPUs (Intel Xeon), summing to 22 min.", "r²SCAN single point, 7 runs (spin-polarised): from 31 s (8 atoms, 2,016 k-points) to 4.1 min (24 atoms, 108 k-points, cell with vacuum) on 16 vCPUs, summing to 16 min.", "Together these used 11 vCPU-hours.", "These runs were for 4 cuts of its faces together."]}}